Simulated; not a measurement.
{"formula": "NbPd6Sn", "space_group": "P4/mmm", "property": "optical response and colour of a metal", "method": {"name": "r²SCAN", "program": "dft", "known_error": "In our tests on 21 metals, its reflectance near 633 nm missed the measured one by 4 percentage points in the median, but by 19 to 28 in copper, TiN and AuAl₂, and in an earlier test by 38 in VN."}, "notes": ["The spectrum is that of independent particles, without local fields or spin–orbit coupling. The free electrons' damping isn't calculated, but taken as 0.1 eV. The transitions between bands are smeared by 0.1 eV, and their lifetimes, which would smooth peaks and dips, are left out.", "A reflectance is a flat surface's at normal incidence, and the colour is that of its mirror reflection in daylight. They and ε are means over polarisations. The film is free-standing and has that mean ε, and the sunlight is AM1.5G. The sphere is far smaller than the wavelength, and a value for a range is a mean over photon energy. The dip is the lowest clear local minimum from 390 to 750 nm, and its place is only rough.", "The lowest plasmon is taken as the first energy at which ε₁ rises through zero with an ε₂ under 2, or under 5 if that zero is sharp. The strongest peak of energy loss can lie far higher. Over 8 eV ε₁ often grazes zero, so the plasmon can be many eV wide, and another zero could have counted. Its energy hasn't been tested against measurement."], "values": {"unscreened_plasma_energy_of_free_electrons_eV": 3.15, "least_unscreened_plasma_energy_over_polarisations_eV": 3.1, "polarisation_of_plasmon_and_onset": "none, as they are those of the mean ε", "lowest_plasmon_eV": 19.99, "interband_onset_eV": null, "reflectance_percent": {"450 nm": 60, "550 nm": 65, "633 nm": 60, "650 nm": 60}, "permittivity_at_633_nm": {"ε1": 4.2, "ε2": 35}, "dip_in_reflectance": {"wavelength_nm": 410, "reflectance_percent": 57}, "interband_ε2": {"0.5 eV": 22, "0.75 eV": 35, "1 eV": 60, "1.25 eV": 46, "1.5 eV": 42, "2 eV": 35, "3 eV": 18, "5 eV": 6.9}, "colour_CIELAB": {"L*": 84, "a*": -4, "b*": 3, "C*": 5}, "sunlight_absorbed_by_an_opaque_piece_percent": 38, "daylight_through_a_10_nm_film_percent": 12, "width_of_hyperbolic_range_eV": 0.0, "absorption_of_a_small_sphere_in_water_um2_per_um3": {"400 to 700 nm": 11, "700 to 1350 nm": 3.0}, "mean_interband_ε2_from_800_to_2500_nm": 43}, "structure": {"cell": {"a": 3.965, "c": 7.97}, "sites": [["Nb", "1a", 0, 0, 0], ["Pd", "1c", 0.5, 0.5, 0], ["Pd", "1d", 0.5, 0.5, 0.5], ["Pd", "4i", 0, 0.5, 0.2392], ["Sn", "1b", 0, 0, 0.5]], "relaxed_in": "r²SCAN", "starting_structure": "a calculated one from the Alexandria database"}, "ground_state": {"method": "r²SCAN", "program": "dft", "energy_above_hull_meV_per_atom": 21, "magnetic_order": "none"}, "notes_on_the_results": {"notes": ["The free electrons' plasma energy is 3.15 eV (3.1 across c and 3.3 along c). The mean ε₁ first rises through zero at 0.46 eV, but with an ε₂ of 33 that is too damped to count as a plasmon. The lowest zero that is sharp, or has little loss, is the plasmon at 19.99 eV.", "Up to 8 eV, the mean ε₂ of the transitions between bands has a local peak of 60 at 1.0 eV. It is already over 1 at 0.3 eV, the lowest energy that is looked at, so no onset is given. A clear window, in which it stays under 1 just above the plasmon, is looked for only where the plasmon lies under 5 eV.", "At 633 nm, depending on the polarisation, it reflects 61% across c and 58% along c, a contrast of 3 points.", "The absorption of a small sphere of it in water has no strong, clear peak between 0.5 and 5 eV, but rises to 78 μm² per μm³ by 5 eV. The sphere's plasmon needs ε₁ near −3.5 and a small ε₂.", "From 2.07 eV to 2.23 eV, ε₁ is negative for one polarisation and positive for another, and that is the widest of several such stretches. But to count as hyperbolic it has to be larger in size than ε₂ in both, and no such range is 0.05 eV wide. Within that stretch it comes nearest at 2.13 eV, where ε is −3.6 + 38i across c and 3.0 + 33i along c."]}, "run_times": {"this_property": ["r²SCAN single point with independent-particle optics (8 atoms, 486 k-points, 143 bands, k·p interpolation between the k-points): 78 s on 4 vCPUs (AMD EPYC)."]}}